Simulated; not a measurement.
{"formula": "C10H18O5", "space_group": "C2", "property": "band gap", "method": {"name": "HSE06, without phonons or spin–orbit coupling, but for the values that name the coupling", "program": "dft", "known_error": "In our tests on crystals of molecules or rare-gas atoms, HSE06's gap was 2 to 4.6 eV narrower than our G₀W₀'s and 3.8 narrower than one measured band gap, though 0.3 above one edge of absorption."}, "notes": ["Coordinates of k are in the reciprocal axes of the conventional cell."], "values": {"band_gap_eV": 6.71, "gap_type": "direct", "valence_top_at": "zone-boundary point k = (0, 0, 0.5)", "conduction_bottom_at": "zone-boundary point k = (0, 0, 0.5)", "least_direct_gap_eV": 6.71, "band_gap_with_spin_orbit_eV": 6.71}, "structure": {"cell": {"a": 8.691, "b": 6.716, "c": 17.679, "beta": 90.71}, "sites": [["C", "4c", 0.05, 0, 0.1639], ["C", "4c", 0.1164, 0.502, 0.6842], ["C", "4c", 0.1425, 0.5074, 0.1271], ["C", "4c", 0.1456, 0.4162, 0.6061], ["C", "4c", 0.159, 0.2848, 0.1204], ["C", "4c", 0.2138, 0.0162, 0.1973], ["C", "4c", 0.2133, 0.2172, 0.0429], ["C", "4c", 0.2219, 0.0048, 0.2826], ["C", "4c", 0.206, 0.0511, 0.6358], ["C", "4c", 0.2301, 0.7592, 0.3765], ["H", "4c", 0.0355, 0.9556, 0.7949], ["H", "4c", 0.0449, 0.8944, 0.1168], ["H", "4c", 0.0458, 0.4003, 0.7176], ["H", "4c", 0.052, 0.5574, 0.0882], ["H", "4c", 0.0439, 0.348, 0.5793], ["H", "4c", 0.0605, 0.6469, 0.6825], ["H", "4c", 0.1108, 0.5479, 0.1846], ["H", "4c", 0.1098, 0.0577, 0.6754], ["H", "4c", 0.1337, 0.2636, -0.0019], ["H", "4c", 0.1437, 0.7562, 0.4214], ["H", "4c", 0.1552, 0.1293, 0.306], ["H", "4c", 0.1621, 0.823, 0.5683], ["H", "4c", 0.1735, 0.7806, 0.9681], ["H", "4c", 0.2037, 0.4594, 0.3381], ["H", "4c", 0.2239, 0.0556, 0.0412], ["H", "4c", 0.2092, 0.4043, 0.8269], ["H", "4c", 0.2498, 0.5816, 0.1128], ["H", "4c", 0.248, 0.0274, 0.4852], ["O", "4c", 0.0152, 0.1965, 0.1385], ["O", "4c", 0.1569, 0.8202, 0.3068], ["O", "4c", 0.1558, 0.9693, 0.5656], ["O", "4c", 0.2023, 0.5757, 0.5613], ["O", "4c", 0.2373, 0.7126, 0.8229]], "relaxed_in": "r²SCAN+rVV10", "starting_structure": "a measured one from the Crystallography Open Database"}, "ground_state": {"method": "r²SCAN+rVV10", "program": "dft", "energy_above_hull_meV_per_atom": 179, "band_gap_eV": 5.49, "magnetic_order": "none"}, "notes_on_the_results": {"notes": ["Spin–orbit coupling doesn't change the gap in r²SCAN on this structure, and so is taken not to change HSE06's.", "The remaining notes are on the crystal's structure and ground state.", "Its volume ends 6% smaller than in the measured structure from which it began. The calculation leaves out thermal and zero-point expansion."]}, "run_times": {"this_property": ["HSE06 single point with band energies (66 atoms, 15 k-points, bands at 6 k-points): 38 s on 16 vCPUs (AMD EPYC).", "r²SCAN single point, 2 runs (66 atoms): 7 s (24 k-points) and 52 s (100 k-points) on 16 vCPUs.", "r²SCAN single point with band energies, 2 runs (66 atoms, 24 k-points): 9 s (bands at 14 k-points) and 33 s (bands at 40 k-points) on 16 vCPUs (AMD EPYC).", "r²SCAN+SOC single point with band energies (66 atoms, 24 k-points, with a search for the band edges over many further k-points): 68 s on 16 vCPUs (AMD EPYC).", "Together these used 55 vCPU-minutes.", "Of these, the runs added for a study of the band edges with spin–orbit coupling (methods run: r²SCAN, r²SCAN+SOC) used 45 vCPU-minutes.", "A calculation may also rest on runs that weren't added for it."]}}